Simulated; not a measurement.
{"formula": "RbBr", "space_group": "Fm-3m", "property": "the electronic and static permittivities, Born charges and optical vibrations at Γ", "method": {"name": "the dielectric response, starting from the crystal as relaxed in LDA", "program": "our DFT code", "run_in": "LDA", "as_run": ["Our DFT code calculated the response to a field and the vibrations at Γ by perturbation theory in LDA, for the relaxed crystal."], "by_quantity": ["birefringence: LDA, of the electrons alone, at long wavelengths; in size", "refractive index: LDA, of the electrons alone, at long wavelengths"], "in_general": "Perturbation theory gives the electronic permittivity and, except in most magnets, the Born charges. Where it can't take the ground state's functional, another stands in. Harmonic vibrations give the ions' part. Against measurements, r²SCAN's electronic permittivity was typically 5% off (HSE06's 2%), at worst 31% high or 66% low, and the top frequency 3%. Across 120 crystals, r²SCAN's static permittivity was typically 4% off below 20, and 21% above. Our DFT code gives the electrons' response and force constants. A repeat uses VASP. Our own scripts take slopes where runs give only forces or Berry phases, impose symmetry and sum rules, find the modes, and apply Gonze and Lee's formulas."}, "notes": ["Our DFT code calculated the response to a field and the vibrations at Γ by perturbation theory in LDA, for the relaxed crystal."], "values": {"electronic_permittivity": 2.73, "static_permittivity": 4.9, "refractive_index": 1.652, "birefringence": 0, "lowest_optical_vibration_at_Γ_in_cm⁻¹": 99, "highest_vibration_at_Γ_without_the_longitudinal_shift_in_cm⁻¹": 99, "highest_vibration_at_Γ_with_the_longitudinal_shift_in_cm⁻¹": 132}, "structure": {"cell": {"a": 6.668}, "sites": [["Rb", "4a", 0, 0, 0], ["Br", "4b", 0.5, 0.5, 0.5]], "relaxed_in": "LDA", "starting_structure": "a measured one from the Crystallography Open Database"}, "notes_on_the_results": {"notes": ["Electronic permittivity ε∞, with the ions held: 2.73. Well below the gap and above the vibrations, the mean gives a refractive index of 1.652.", "Born charges in e, as means over directions: Rb +1.14, Br −1.14.", "Static permittivity, with the ions free and the cell held: 4.85. The ions' part comes from the vibration at 99 cm⁻¹, whose kinetic energy is 52% Br and 48% Rb.", "Optical vibrations at Γ, without the longitudinal shift, in cm⁻¹: 99* (×3). Those marked * are infrared-active. With the field that a long polar wave brings, the highest frequency in any direction is 132 cm⁻¹."]}, "run_times": {"this_calculation": ["Our DFT code, LDA DFPT Γ-point phonons, permittivity and Born charges with their ground state (2 atoms, 5×5×5 k-mesh, 6×6×6 k-mesh for the field's response in a reduced basis): 16 s on 4 vCPUs (Intel Xeon)."]}}